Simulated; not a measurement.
{"formula": "Tl2MnAuBr6", "space_group": "P1", "property": "effective masses", "method": {"name": "r²SCAN+U+rVV10 without spin–orbit coupling or phonons, as the bare bands' conductivity masses, averaged over each edge's carriers at 300 K", "program": "The DFT code and BoltzTraP2 26.3.1", "known_error": "We have no test on magnets, whose masses depend strongly on the functional and the U."}, "notes": ["A carrier's mass is the harmonic mean over directions.", "The distance to the next band is the least at one k-point, among the states within 0.1 eV of the edge.", "A density-of-states mass is that of one band with both spins which would hold as many carriers.", "Spin–orbit coupling on its heavy atoms can change the masses markedly.", "The moments are held in their order, which a real crystal may have lost at 300 K. Another order, even of nearly the same energy, can halve or double a heavy mass.", "These masses can depend strongly on the U, and with the same U two codes differed by a quarter in one of our tests. Real carriers in such a crystal may hop as small polarons, which are left out.", "Coordinates of k are in the reciprocal axes of the conventional cell.", "The remaining notes are on the crystal's structure and ground state.", "In our tests on five chlorides and bromides, the gap in r²SCAN with a U was up to 1.5 eV too narrow.", "r²SCAN+U+rVV10 can choose the wrong magnetic order, or give one to a crystal that really has none."], "caution": "Some of these results are doubtful; see the notes after them.", "values": {"electron_mass_mₑ": 1.7, "electron_masses_by_direction_mₑ": {"at 10° from [1−10]": 1.0, "at 7° from [110]": 2.1, "at 7° from the normal to the ab plane": 2.9}, "electron_density_of_states_mass_mₑ": 1.7, "effective_density_of_conduction_states_at_300_K_per_cm3": 5.7e+19, "conduction_bottom_at": "near k = (0.45, 0.41, 0.29)", "distance_to_the_next_conduction_band_of_its_spin_eV": 2.18, "distance_to_the_conduction_bottom_of_the_other_spin_eV": 2.09, "hole_mass_mₑ": 1.5, "hole_masses_by_direction_mₑ": {"at 5° from [110]": 0.98, "at 7° from [01−1]": 1.4, "at 13° from [10−1]": 4.5}, "hole_density_of_states_mass_mₑ": 1.9, "effective_density_of_valence_states_at_300_K_per_cm3": 6.4e+19, "valence_top_at": "near k = (0.36, 0.18, 0.65)", "distance_to_the_next_valence_band_of_its_spin_eV": 0.15, "distance_to_the_valence_top_of_the_other_spin_eV": 0.06}, "structure": {"cell": {"a": 7.141, "b": 7.115, "c": 7.656, "alpha": 65.68, "beta": 60.91, "gamma": 92.13}, "sites": [["Tl", "1a", 0, 0, 0], ["Tl", "1a", 0.4821, 0.5085, -0.0942], ["Mn", "1a", 0.251, 0.7635, 0.446], ["Au", "1a", 0.9713, 0.2742, 0.2382], ["Br", "1a", 0.3992, 0.451, 0.5177], ["Br", "1a", 0.5033, 0.9442, 0.5024], ["Br", "1a", 0.4835, 1.005, 0.0039], ["Br", "1a", 0.9145, 0.5415, -0.0387], ["Br", "1a", 1.0101, 1.0176, 0.5377], ["Br", "1a", 0.9499, 0.5748, 0.4475]], "relaxed_in": "r²SCAN+U+rVV10 (U = 1.7 eV on Mn)", "starting_structure": "a calculated one from the Alexandria database"}, "ground_state": {"method": "r²SCAN+U+rVV10", "program": "dft", "energy_above_hull_meV_per_atom": 92, "magnetic_order": "ferromagnetic"}, "notes_on_the_results": {"notes": ["HSE06 puts the conduction bottom at zone-boundary point k = (0.5, 0.5, 0.5), so the electrons' masses may differ from these.", "The gap of these bands, 0.18 eV, is well under HSE06's, 0.59, but HSE06 can overstate the gaps of such compounds, so either may be the nearer.", "The real crystal may be a metal, without these band edges.", "The remaining notes are on the crystal's structure and ground state.", "The crystal's relaxation moved far from the starting structure."]}, "run_times": {"this_property": ["r²SCAN+U+rVV10 single point with band energies, 6 runs (10 atoms, 192 k-points, spin-polarised): from 15 s (bands at 2 k-points) to 91 s (bands at 277 k-points) on 16 vCPUs, summing to 4.0 min.", "BoltzTraP2, band interpolation and Boltzmann transport (10 atoms, 7 bands, 580 irreducible k-points): 9 s on 4 vCPUs (AMD EPYC).", "Together these used 65 vCPU-minutes."]}}